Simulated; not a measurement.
{"formula": "Ni2MnAl", "space_group": "P4/mmm", "property": "plasma frequency and Fermi velocity", "method": {"name": "r²SCAN", "program": "The DFT code and BoltzTraP2 26.3.1", "known_error": "In our tests on 28 metals, its plasma frequencies missed the measured ones by 13% in the median and were mostly too high, most of all in the magnets Fe and FeSn, at 1.7 and 2.6 times the measured."}, "notes": ["BoltzTraP2 interpolated the bands from 371 irreducible k-points. The sums over the Fermi surface are at 300 K, without spin–orbit coupling. The plasma frequency is Drude's, unscreened. All electrons are taken to have one mean free path λ, which isn't calculated. Correlations that make electrons heavier are left out.", "These are the figures of the magnetic order that is given, and can change much with that order.", "The remaining notes are on the crystal's structure and ground state.", "r²SCAN can give a metal moments that are too large, or that the real one lacks, and can choose the wrong order."], "caution": "The crystal's structure or ground state is in some doubt; see the notes after the results.", "values": {"plasma_frequency_eV": 5.54, "rms_fermi_velocity_1e5_m_per_s": 6.53, "resistivity_times_mean_free_path_1e-16_ohm_m2": 11.2, "lowest_plasma_frequency_eV": 5.18, "highest_plasma_frequency_eV": 6.19, "resistivity_times_mean_free_path_along_best_axis_1e-16_ohm_m2": 7.67, "resistivity_times_mean_free_path_along_worst_axis_1e-16_ohm_m2": 14.6, "spin_polarisation_of_current_percent": 37}, "structure": {"cell": {"a": 3.89, "c": 3.174}, "sites": [["Ni", "2e", 0, 0.5, 0.5], ["Mn", "1a", 0, 0, 0], ["Al", "1c", 0.5, 0.5, 0]], "relaxed_in": "r²SCAN", "starting_structure": "a calculated one from the Open Quantum Materials Database"}, "ground_state": {"method": "r²SCAN", "program": "dft", "energy_above_hull_meV_per_atom": 24, "magnetic_order": "ferromagnetic"}, "notes_on_the_results": {"notes": ["The plasma frequency is 5.18 eV in the ab plane and 6.19 along c, with a root mean square of 5.54.", "The resistivity times λ is 14.6 × 10⁻¹⁶ Ω m² in the ab plane and 7.67 along c, with a harmonic mean of 11.2.", "The mean plasma frequency is 4.58 eV for the majority spin and 3.12 eV for the minority spin, which add in squares. In these sums the two spins have 0.14 and 0.19 states per eV and atom, with root-mean-square velocities of 8.22 and 4.87 × 10⁵ m/s. With one relaxation time, the current's spin polarisation is 37%, in favour of the majority spin.", "The remaining notes are on the crystal's structure and ground state.", "The crystal lies 24 meV per atom above another structure of this formula, one built by analogy with a form of Ni₂MnGa, in space group I4/mmm.", "Another structure of this formula, one from the Materials Project in space group Fm-3m, lies 20 meV per atom below the crystal."]}, "run_times": {"this_property": ["r²SCAN single point with band energies (4 atoms, 4,320 k-points, bands at 150 k-points, spin-polarised): 41 s on 4 vCPUs (Intel Xeon).", "r²SCAN single point with band energies, 2 runs (4 atoms, 4,320 k-points, spin-polarised): 6 s (bands at 371 k-points) and 27 s (bands at 320 k-points) on 16 vCPUs.", "BoltzTraP2, band interpolation and Boltzmann transport, 2 runs (4 atoms, 6 bands): 15 s (371 irreducible k-points) and 16 s (150 irreducible k-points) on 4 vCPUs (Intel Xeon).", "Together these used 14 vCPU-minutes."]}}